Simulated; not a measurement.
{"material": "amorphous Ti₀.₆Al₀.₄O₁.₃₁N₀.₃₃ on monolayer MoS₂", "family": "amorphous insulators on monolayer channels", "design": {"channel": "MoS2", "host": "Ti", "guest": "Al", "share": 0.4, "nitrogen": 0.2}, "what": "one periodic stack of amorphous Ti₀.₆Al₀.₄O₁.₃₁N₀.₃₃ and monolayer MoS₂, with two interfaces", "formula": "Al19Mo12Ti29H8N17O65S24", "method": "A stack is periodic, with one perfect trigonal prismatic sheet of 12 formula units between the two faces of a film of the insulator. The film was melted and quenched alone by the learned potential PET-MAD, with every mass set to 25 u, and four hydrogens on each face, which extra anions balance (two H₂O in an oxide). Restraints kept it within 21 Å, the anions apart, and each hydrogen on an anion near its face. That potential, with D3's dispersion, laid the sheet on the film and set the stack's height. Then r²SCAN+rVV10 relaxed its atoms for up to about eight steps at Γ, and r²SCAN at one other k-point lined up the sheet and the film's middle by the potentials at their atoms. The insulator's edges are medians over 6 cells of the glass alone, which PET-MAD quenched and r²SCAN relaxed. They are from PBE0 with 1/ε∞ of exact exchange, in one snapshot of PET-MAD's zero-point and 300 K vibrations. The sheet is cut from the 2H crystal, as r²SCAN+rVV10 relaxes that. Its edges are the free sheet's in HSE06, each moved as spin–orbit coupling moves r²SCAN's. The code is our DFT code, but for the crystal, the spin–orbit shifts and the glass's ε∞, which are VASP's.", "check_against_measurements": {"summary": "This method failed its check, against 20 barriers for holes by photoemission on MoS₂ and WS₂ of one or more layers. A change of insulator was 1.31 eV off (root mean square), where 0.5 was allowed and predicting no change gives 1.28. The values were 1.0 eV off, and the worst, one each of TiO₂ and ZnO, 2.5 eV. Three changes of channel on silica were 0.95 eV off, against 0.57. Six conduction edges by internal photoemission were from 0.4 eV too low to 1.4 eV too high. These figures are from before hydrogen was tethered to the anions in the melt. The channel's gap, which the barrier for electrons subtracts, is unchecked, as are the density, the permittivity and the bonds.", "properties": {}}, "caveats": ["The barriers rest on the dipoles of the film's faces, which the potential and the assumed amount of hydrogen set, and the standard errors leave that out. The potential feels no long-range field, and nothing keeps a film unpolarised. So a stack's barriers are for the film's middle, between faces whose own can differ by 2 eV. An insulator that is grown on a sheet may meet it quite differently, and its screening of the sheet's gap isn't included.", "A stack has a gap if r²SCAN gives it over 0.3 eV at its one k-point. The others are averaged in, and the mean is unsound if they are the majority.", "By our own rule, a cell is partly crystallised if its cations' strongest Bragg peak is over half a perfect crystal's. Glassy ones have 0.15 to 0.4 of it, and some lie between.", "The hybrid's gaps of these glasses can miss those of real films by about 2 eV either way. Silica's is 9.9 eV against a measured 8.9 (Afanas'ev and Stesmans, 2000).", "The quick quench leaves defects in some films, such as molecules of water, or silicon with under four anions."], "against_photoemission": "This very pair wasn't compared. In the check's TiO₂ on monolayer MoS₂, the barrier for holes is within 0.1 eV of one group's measured value. In the check's TiO₂ on multilayer MoS₂, the barrier for holes is 2.49 eV above one group's measured value. Those two groups' measurements conflict by about 2.5 eV, once the calculated change with thickness is allowed for. Nitrogen moves the valence edge, and this design may miss by another amount.", "this_stack": {"electron_barrier_ev": 0.362, "hole_barrier_ev": 1.655, "r2scan_gap_at_one_k_point_ev": 1.535}, "mean_of_all_stacks": {"electron_barrier_ev": 0.739, "hole_barrier_ev": 1.278, "percent_with_a_gap": 100.0}, "partly_crystallised": false, "strongest_bragg_peak_of_the_cations": 0.233, "closest_pair_across_without_hydrogen": {"atoms": "S–Al", "angstrom": 3.11}, "hydrogens_on_no_anion": 0, "oxygens_with_two_or_more_hydrogens": 0, "quench_ps": 14.1, "structure_from_learned_potential": {"lattice_angstrom": [[11.0, 0.0, 0.0], [-5.5, 9.526, 0.0], [0.0, 0.0, 26.895]], "sites_fractional": [["Mo", 0.1562, 0.6574, 0.0694], ["S", 0.8245, 0.3253, 0.011], ["S", 0.8242, 0.3256, 0.1266], ["Mo", 0.3253, 0.9928, 0.069], ["S", 0.9908, 0.6581, 0.0112], ["S", 0.9891, 0.6582, 0.1268], ["Mo", 0.1577, 0.1588, 0.0689], ["S", 0.824, 0.8249, 0.011], ["S", 0.8213, 0.8224, 0.1253], ["Mo", 0.3237, 0.4909, 0.069], ["S", 0.9912, 0.1591, 0.011], ["S", 0.991, 0.1606, 0.1262], ["Mo", 0.4917, 0.8251, 0.0695], ["S", 0.1576, 0.492, 0.0112], ["S", 0.1575, 0.4914, 0.127], ["Mo", 0.4906, 0.3248, 0.0687], ["S", 0.1578, 0.9919, 0.0112], ["S", 0.1587, 0.9919, 0.1262], ["Mo", 0.6557, 0.6561, 0.0685], ["S", 0.3239, 0.3251, 0.0111], ["S", 0.3245, 0.325, 0.1267], ["Mo", 0.8243, 0.9925, 0.0688], ["S", 0.4897, 0.6581, 0.0111], ["S", 0.4904, 0.6573, 0.127], ["Mo", 0.6577, 0.1591, 0.0688], ["S", 0.3244, 0.8248, 0.0123], ["S", 0.3244, 0.8255, 0.1268], ["Mo", 0.8238, 0.4915, 0.0688], ["S", 0.4913, 0.1586, 0.0109], ["S", 0.4917, 0.1598, 0.1267], ["Mo", 0.9908, 0.8244, 0.0688], ["S", 0.6574, 0.4907, 0.0107], ["S", 0.6566, 0.4908, 0.1267], ["Mo", 0.991, 0.3258, 0.0687], ["S", 0.6573, 0.992, 0.0113], ["S", 0.6584, 0.9935, 0.127], ["O", 0.8654, 0.228, 0.3587], ["Al", 0.6764, 0.0066, 0.6418], ["Ti", 0.8614, 0.7757, 0.3592], ["O", 0.5006, 0.1656, 0.6664], ["Ti", 0.694, 0.1981, 0.3314], ["Al", 0.2997, 0.7073, 0.3396], ["Al", 0.3777, 0.558, 0.5801], ["Ti", 0.817, 0.6191, 0.6797], ["Al", 0.3368, 0.2987, 0.3132], ["Ti", 0.8364, 0.8301, 0.5749], ["O", 0.8555, 0.7016, 0.6205], ["O", 0.8862, 0.1344, 0.4599], ["O", 0.6602, 0.621, 0.5572], ["O", 0.1454, 0.7409, 0.2327], ["O", 0.7628, 0.1582, 0.6772], ["O", 0.2504, 0.9608, 0.4325], ["O", 0.7472, 0.7405, 0.7091], ["N", 0.8164, 0.7395, 0.432], ["Ti", 0.4421, 0.3175, 0.6874], ["O", 0.1256, 0.2814, 0.6215], ["O", 0.396, 0.407, 0.5706], ["O", 0.9645, 0.7993, 0.5189], ["O", 0.531, 0.0557, 0.747], ["O", 0.5063, 0.9677, 0.4923], ["Al", 0.9407, 0.4033, 0.6619], ["O", 0.5978, 0.4039, 0.3939], ["N", 0.0219, 0.9928, 0.5847], ["N", 0.5129, 0.5976, 0.4467], ["O", 0.9031, 0.328, 0.5953], ["O", 0.3372, 0.176, 0.3622], ["O", 0.2754, 0.3954, 0.3489], ["N", 0.6752, 0.0355, 0.3012], ["N", 0.4796, 0.8387, 0.7934], ["O", 0.0023, 0.9209, 0.7893], ["Al", 0.5471, 0.8954, 0.2575], ["Al", 0.2713, 0.6753, 0.5194], ["Ti", 0.0449, 0.8324, 0.4514], ["O", 0.6233, 0.1491, 0.3961], ["O", 0.7313, 0.2431, 0.5033], ["O", 0.0455, 0.0306, 0.4563], ["O", 0.7124, 0.3501, 0.2997], ["N", 0.7475, 0.9174, 0.3915], ["Ti", 0.3551, 0.9956, 0.4897], ["O", 0.577, 0.0615, 0.8504], ["Al", 0.2333, 0.9802, 0.3625], ["Ti", 0.7775, 0.5179, 0.4149], ["O", 0.866, 0.8948, 0.3049], ["O", 0.1017, 0.2526, 0.5291], ["O", 0.2632, 0.0609, 0.7267], ["O", 0.6352, 0.0615, 0.5858], ["Ti", 0.3162, 0.0246, 0.6685], ["O", 0.6429, 0.8284, 0.2309], ["O", 0.8518, 0.6061, 0.3516], ["Al", 0.1276, 0.2665, 0.6866], ["O", 0.3012, 0.3415, 0.7079], ["Ti", 0.8468, 0.9483, 0.4528], ["O", 0.0839, 0.3847, 0.2711], ["O", 0.2289, 0.8427, 0.7964], ["Ti", 0.7807, 0.2173, 0.4338], ["O", 0.6531, 0.6553, 0.3424], ["Ti", 0.6797, 0.5045, 0.3004], ["N", 0.2344, 0.5836, 0.4596], ["O", 0.4684, 0.2084, 0.4704], ["Ti", 0.5921, 0.8996, 0.5362], ["Al", 0.4443, 0.8753, 0.731], ["N", 0.7378, 0.8592, 0.5091], ["O", 0.5616, 0.8726, 0.6853], ["O", 0.0159, 0.3339, 0.7058], ["Al", 0.6239, 0.3217, 0.5007], ["O", 0.0811, 0.5652, 0.6476], ["O", 0.4184, 0.6823, 0.3754], ["Ti", 0.8239, 0.034, 0.3343], ["O", 0.6268, 0.3323, 0.5677], ["O", 0.4503, 0.9808, 0.2357], ["Al", 0.0703, 0.3545, 0.5747], ["O", 0.4987, 0.4115, 0.2886], ["Al", 0.4271, 0.2766, 0.4169], ["N", 0.2238, 0.8174, 0.5199], ["Ti", 0.1881, 0.9734, 0.7869], ["N", 0.8586, 0.405, 0.4249], ["Ti", 0.0894, 0.3543, 0.337], ["O", 0.2624, 0.0659, 0.5388], ["Ti", 0.5944, 0.7226, 0.3911], ["O", 0.2033, 0.5244, 0.5623], ["O", 0.5529, 0.3304, 0.7402], ["O", 0.9934, 0.0952, 0.7067], ["O", 0.0475, 0.8886, 0.3782], ["O", 0.2237, 0.2206, 0.2624], ["O", 0.3773, 0.7584, 0.2808], ["O", 0.1749, 0.8685, 0.6258], ["O", 0.7038, 0.4961, 0.4823], ["O", 0.2845, 0.1623, 0.6372], ["O", 0.295, 0.8651, 0.3437], ["N", 0.7749, 0.6408, 0.2503], ["O", 0.9873, 0.7101, 0.7054], ["O", 0.7972, 0.4223, 0.6838], ["Al", 0.5697, 0.4545, 0.5871], ["Ti", 0.0676, 0.5243, 0.4209], ["Al", 0.792, 0.8182, 0.2413], ["O", 0.0902, 0.3453, 0.419], ["Ti", 0.3148, 0.506, 0.4187], ["Al", 0.1314, 0.7267, 0.6698], ["Ti", 0.3984, 0.925, 0.8415], ["N", 0.1369, 0.5453, 0.3577], ["O", 0.5864, 0.4734, 0.6532], ["N", 0.7179, 0.8757, 0.6133], ["Al", 0.6501, 0.0431, 0.7945], ["N", 0.4482, 0.729, 0.5458], ["Ti", 0.0778, 0.0521, 0.2759], ["N", 0.9653, 0.9669, 0.2208], ["Ti", 0.1268, 0.8846, 0.5605], ["Al", 0.8716, 0.1716, 0.7306], ["N", 0.3257, 0.0819, 0.8412], ["Ti", 0.2891, 0.8802, 0.2678], ["Ti", 0.1807, 0.1631, 0.5806], ["O", 0.3355, 0.8187, 0.8961], ["O", 0.1913, 0.9744, 0.2939], ["O", 0.3005, 0.8429, 0.6946], ["Ti", 0.1048, 0.2213, 0.462], ["Ti", 0.6526, 0.2442, 0.7209], ["N", 0.7886, 0.0065, 0.7711], ["Ti", 0.8831, 0.9296, 0.7441], ["O", 0.0261, 0.6686, 0.4366], ["O", 0.2992, 0.3191, 0.4435], ["O", 0.773, 0.2359, 0.7682], ["Ti", 0.6088, 0.7396, 0.6621], ["Al", 0.73, 0.2418, 0.5697], ["O", 0.4426, 0.6131, 0.6406], ["O", 0.025, 0.147, 0.3273], ["Ti", 0.6679, 0.6522, 0.4874], ["H", 0.9988, 0.0012, 0.1861], ["H", 0.1112, 0.3322, 0.2493], ["H", 0.1528, 0.6611, 0.2222], ["H", 0.8643, 0.6423, 0.239], ["H", 0.4814, 0.7531, 0.8063], ["H", 0.3862, 0.8332, 0.9267], ["H", 0.29, 0.0886, 0.8755], ["H", 0.4078, 0.1785, 0.8328]]}, "structure_after_r2scan": {"lattice_angstrom": [[11.0, 0.0, 0.0], [-5.5, 9.526, 0.0], [0.0, 0.0, 26.895]], "sites_fractional": [["Mo", 0.1417, 0.6501, 0.0687], ["S", 0.8087, 0.3174, 0.0102], ["S", 0.8088, 0.3176, 0.1264], ["Mo", 0.3105, 0.9847, 0.0683], ["S", 0.9758, 0.6505, 0.0104], ["S", 0.9746, 0.6501, 0.1266], ["Mo", 0.1424, 0.1507, 0.0681], ["S", 0.8087, 0.8169, 0.0105], ["S", 0.8071, 0.815, 0.1259], ["Mo", 0.3087, 0.4839, 0.0684], ["S", 0.9752, 0.1505, 0.0102], ["S", 0.9758, 0.1526, 0.1259], ["Mo", 0.4769, 0.817, 0.0691], ["S", 0.1424, 0.4845, 0.0103], ["S", 0.142, 0.4837, 0.1267], ["Mo", 0.4755, 0.3169, 0.0682], ["S", 0.1429, 0.9837, 0.0102], ["S", 0.1446, 0.984, 0.1258], ["Mo", 0.6412, 0.6492, 0.0683], ["S", 0.3088, 0.3174, 0.0102], ["S", 0.3089, 0.3169, 0.1264], ["Mo", 0.8087, 0.984, 0.0685], ["S", 0.4753, 0.6505, 0.0104], ["S", 0.4753, 0.6493, 0.1269], ["Mo", 0.6424, 0.1507, 0.0683], ["S", 0.3101, 0.8167, 0.0116], ["S", 0.3095, 0.8171, 0.1266], ["Mo", 0.8085, 0.4839, 0.0683], ["S", 0.4761, 0.1506, 0.01], ["S", 0.4764, 0.1513, 0.1265], ["Mo", 0.9759, 0.8169, 0.0684], ["S", 0.642, 0.4835, 0.0101], ["S", 0.6415, 0.4829, 0.1265], ["Mo", 0.9755, 0.318, 0.0681], ["S", 0.6422, 0.9834, 0.0105], ["S", 0.643, 0.9851, 0.1268], ["O", 0.867, 0.2286, 0.3578], ["Al", 0.6795, 0.0088, 0.6421], ["Ti", 0.8637, 0.7751, 0.3573], ["O", 0.5081, 0.1669, 0.6664], ["Ti", 0.6968, 0.2014, 0.3315], ["Al", 0.3028, 0.7093, 0.3397], ["Al", 0.384, 0.5619, 0.5815], ["Ti", 0.823, 0.621, 0.68], ["Al", 0.3404, 0.3012, 0.3138], ["Ti", 0.8351, 0.828, 0.5758], ["O", 0.8637, 0.7023, 0.6207], ["O", 0.8868, 0.1346, 0.4606], ["O", 0.6733, 0.6266, 0.5576], ["O", 0.1383, 0.7348, 0.2366], ["O", 0.7685, 0.1595, 0.6775], ["O", 0.2504, 0.9613, 0.4322], ["O", 0.7542, 0.743, 0.7092], ["N", 0.8165, 0.7415, 0.4311], ["Ti", 0.449, 0.3183, 0.6876], ["O", 0.1323, 0.2835, 0.6211], ["O", 0.4075, 0.4165, 0.57], ["O", 0.9684, 0.8023, 0.5175], ["O", 0.5369, 0.0585, 0.7482], ["O", 0.5097, 0.9694, 0.4921], ["Al", 0.9477, 0.4069, 0.6621], ["O", 0.5991, 0.4036, 0.3931], ["N", 0.0249, 0.9924, 0.5845], ["N", 0.5162, 0.5996, 0.447], ["O", 0.9091, 0.3308, 0.5954], ["O", 0.3388, 0.1769, 0.3623], ["O", 0.2774, 0.3966, 0.3493], ["N", 0.6753, 0.0376, 0.3013], ["N", 0.4894, 0.8424, 0.7937], ["O", 0.0164, 0.927, 0.7886], ["Al", 0.5475, 0.8967, 0.2569], ["Al", 0.2758, 0.6762, 0.52], ["Ti", 0.0466, 0.8337, 0.4508], ["O", 0.6257, 0.1499, 0.3962], ["O", 0.7349, 0.2455, 0.5035], ["O", 0.0478, 0.0333, 0.4547], ["O", 0.7157, 0.3526, 0.2987], ["N", 0.748, 0.922, 0.3921], ["Ti", 0.3565, 0.9956, 0.4895], ["O", 0.586, 0.0633, 0.8506], ["Al", 0.2345, 0.9815, 0.3622], ["Ti", 0.7783, 0.5184, 0.4151], ["O", 0.8659, 0.8975, 0.3053], ["O", 0.1053, 0.2538, 0.5287], ["O", 0.2739, 0.0705, 0.7259], ["O", 0.642, 0.0639, 0.5856], ["Ti", 0.3219, 0.0277, 0.6673], ["O", 0.6445, 0.8303, 0.231], ["O", 0.8524, 0.6045, 0.3518], ["Al", 0.1351, 0.2697, 0.6861], ["O", 0.3082, 0.3435, 0.7075], ["Ti", 0.8492, 0.9507, 0.4533], ["O", 0.0865, 0.3842, 0.271], ["O", 0.2486, 0.8543, 0.7922], ["Ti", 0.7827, 0.2182, 0.4338], ["O", 0.6554, 0.6575, 0.3427], ["Ti", 0.6837, 0.5056, 0.3006], ["N", 0.2354, 0.5809, 0.4606], ["O", 0.4703, 0.209, 0.4704], ["Ti", 0.5953, 0.9028, 0.5357], ["Al", 0.4436, 0.8776, 0.7329], ["N", 0.7414, 0.8612, 0.5105], ["O", 0.5629, 0.8772, 0.6858], ["O", 0.0227, 0.336, 0.7054], ["Al", 0.6254, 0.3214, 0.5012], ["O", 0.0866, 0.5688, 0.6474], ["O", 0.4205, 0.6854, 0.3766], ["Ti", 0.8245, 0.0357, 0.3344], ["O", 0.6321, 0.3351, 0.5679], ["O", 0.4482, 0.9784, 0.2348], ["Al", 0.0759, 0.3563, 0.5746], ["O", 0.5019, 0.4145, 0.2896], ["Al", 0.4293, 0.2772, 0.4171], ["N", 0.228, 0.8184, 0.5194], ["Ti", 0.2024, 0.9829, 0.7861], ["N", 0.8598, 0.4055, 0.4239], ["Ti", 0.0923, 0.3548, 0.3367], ["O", 0.2635, 0.0643, 0.5378], ["Ti", 0.5988, 0.7269, 0.3912], ["O", 0.2095, 0.5265, 0.5629], ["O", 0.5596, 0.331, 0.7405], ["O", 0.0009, 0.0977, 0.7061], ["O", 0.0486, 0.887, 0.3773], ["O", 0.2266, 0.2245, 0.2629], ["O", 0.3797, 0.7601, 0.2811], ["O", 0.1775, 0.8712, 0.6255], ["O", 0.7028, 0.4954, 0.4819], ["O", 0.2925, 0.1652, 0.6355], ["O", 0.2955, 0.8657, 0.3437], ["N", 0.7825, 0.6479, 0.2525], ["O", 0.9933, 0.7135, 0.706], ["O", 0.8038, 0.4235, 0.6844], ["Al", 0.5785, 0.4597, 0.5875], ["Ti", 0.0692, 0.526, 0.4213], ["Al", 0.7942, 0.8215, 0.2413], ["O", 0.0887, 0.3444, 0.4183], ["Ti", 0.3191, 0.5097, 0.4187], ["Al", 0.136, 0.7304, 0.6694], ["Ti", 0.4075, 0.9301, 0.8426], ["N", 0.1406, 0.5468, 0.3585], ["O", 0.5935, 0.4733, 0.6534], ["N", 0.7216, 0.8757, 0.6157], ["Al", 0.6574, 0.0426, 0.7942], ["N", 0.4526, 0.7333, 0.5473], ["Ti", 0.081, 0.0568, 0.2764], ["N", 0.9673, 0.9721, 0.2217], ["Ti", 0.1286, 0.8833, 0.5597], ["Al", 0.8797, 0.1725, 0.7301], ["N", 0.3346, 0.0863, 0.8424], ["Ti", 0.2883, 0.8793, 0.2676], ["Ti", 0.1815, 0.1614, 0.5801], ["O", 0.3324, 0.8214, 0.8957], ["O", 0.1943, 0.9775, 0.2938], ["O", 0.3055, 0.8476, 0.6934], ["Ti", 0.1077, 0.2243, 0.4613], ["Ti", 0.6593, 0.2445, 0.7212], ["N", 0.7958, 0.0049, 0.7699], ["Ti", 0.8934, 0.9322, 0.7435], ["O", 0.0261, 0.6684, 0.4363], ["O", 0.3018, 0.3205, 0.4431], ["O", 0.7802, 0.2337, 0.7682], ["Ti", 0.6114, 0.7443, 0.6654], ["Al", 0.7355, 0.2452, 0.5699], ["O", 0.449, 0.6147, 0.6423], ["O", 0.0277, 0.1479, 0.329], ["Ti", 0.6716, 0.6543, 0.4873], ["H", 0.0029, 0.0099, 0.1872], ["H", 0.1277, 0.3446, 0.2489], ["H", 0.1423, 0.657, 0.2217], ["H", 0.8729, 0.6488, 0.2422], ["H", 0.4916, 0.7577, 0.8072], ["H", 0.3589, 0.8245, 0.9301], ["H", 0.2964, 0.092, 0.8762], ["H", 0.4183, 0.1826, 0.8349]]}, "definitions": "The barrier for holes is the channel's valence edge less the insulator's, and that for electrons is the insulator's conduction edge less the channel's. By our own rule, the glass's valence edge passes over one filled level for every 20 anions, which in oxides usually puts it 0.2 to 0.7 eV under the highest, and with nitrogen can put it further. Its conduction edge passes over up to as many empty levels that are spread over fewer than ten atoms.", "run_times": ["r²SCAN and HSE06 on the channel in our DFT code, 2 runs (3 to 12 atoms): 8 to 30 s each on 16 vCPUs (AMD EPYC, Intel Xeon).", "melt, quench and vibrations of the glass with PET-MAD, 6 runs (113 atoms): 2,168 to 2,522 s each on 4 vCPUs (AMD EPYC).", "r²SCAN relaxation of the glass in our DFT code, 6 runs (113 atoms): 167 to 405 s each on 16 vCPUs (AMD EPYC).", "levels of the glass in our DFT code, once with HSE06 and twice with dielectric-dependent PBE0, 6 runs (113 atoms): 257 to 514 s each on 16 vCPUs (AMD EPYC).", "melt and quench of the film with PET-MAD, 16 runs (138 atoms): 1,453 to 4,272 s each on 4 vCPUs (AMD EPYC, Intel Xeon).", "relaxation of the sheet on the film with PET-MAD and D3, 16 runs (174 atoms): 277 to 660 s each on 4 vCPUs (AMD EPYC, Intel Xeon).", "r²SCAN+rVV10 relaxation of the stack in our DFT code, 16 runs (174 atoms): 69 to 223 s each on 16 vCPUs (AMD EPYC, Intel Xeon)."]}